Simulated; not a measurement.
{"formula": "MgAl2O4", "space_group": "Pnma", "property": "point defect", "of": {"defect": "interstitial O"}, "method": {"name": "r²SCAN supercell at one k-point, searched from several starting structures in PBEsol, corrected for its size, and set against HSE06's band edges", "program": "VASP 6.6.1, with our DFT code for the band edges and the permittivity, and pydefect 0.10.1 for the correction", "known_error": "This sort of defect wasn't checked systematically, but donors' levels deeper than 0.1 eV were 0.4 eV from measured ones on average, and anion vacancies' 0.6 eV; formation energies were 0.5 eV off for Schottky and Frenkel pairs, nearly all in halides, and a like calculation of neutral oxygen vacancies was 0.8 eV off."}, "notes": ["Charges from +2 to −2 were calculated, in a supercell of 112 atoms whose images lie 10.3 Å apart. There, at one mean-value k-point, away from Γ, VASP relaxed 16 defect structures with PBEsol, and then, with r²SCAN, the best at each charge that the defect held. A relaxation stops, often at its first step in the second functional, once it is predicted to gain under 4 meV more in the first or 8 meV in the second, and that gain is counted. One that runs out of steps may have up to 50 meV left. The size correction (after Kumagai and Oba) uses a static permittivity of 12 to 20 by axis.", "The remaining notes are on the crystal's structure and ground state.", "The measured crystal that matches it was made under high pressure, and may be only metastable at normal pressure.", "A real form can lie above another if it is made at high pressure or temperature. DFT can also misrank two forms, as r²SCAN puts rutile above anatase, and hcp Co above bcc.", "The gap in r²SCAN is typically 20 to 30% too narrow, by our tests."], "caution": "Some of these results are doubtful; see the notes after them.", "structure": {"cell": {"a": 8.661, "b": 2.784, "c": 9.932}, "sites": [["Mg", "4c", 0.2451, 0.25, 0.1524], ["Al", "4c", 0.0585, 0.25, 0.3834], ["Al", "4c", 0.0868, 0.25, 0.8967], ["O", "4c", 0.0883, 0.25, 0.5706], ["O", "4c", 0.2992, 0.25, 0.8315], ["O", "4c", 0.3799, 0.25, 0.5292], ["O", "4c", 0.4638, 0.25, 0.2838]], "relaxed_in": "r²SCAN", "starting_structure": "a measured one from the Crystallography Open Database"}, "values": {"host_band_gap_eV": 7.13, "stable_charges": [2, 1, 0, -2], "further_charges_may_be_stable": true, "transition_levels": [{"charges": "+2/+1", "above_valence_band_eV": 0.25, "below_conduction_band_eV": 6.89}, {"charges": "+1/0", "above_valence_band_eV": 0.46, "below_conduction_band_eV": 6.68}, {"charges": "0/-2", "above_valence_band_eV": 4.12, "below_conduction_band_eV": 3.01}], "formation_energy_with_fermi_level_at_valence_band_top_eV": {"+2": 2.83, "+1": 3.08, "0": 3.53, "-1": 7.71, "-2": 11.78}, "formation_energy_with_fermi_level_in_mid_gap_eV": 3.53, "growth_for_these_energies": {"favours_the_defect": "most", "chemical_potentials_from_elements_at_0_K_eV": {"O": -1.1}, "in_equilibrium_with": ["the phases into which the crystal would decompose, in its place", "O₂ gas at 1000 K and 1 bar"]}, "opposite_growth": {"chemical_potentials_from_elements_at_0_K_eV": {"O": -5.51}, "in_equilibrium_with": ["the phases into which the crystal would decompose, in its place", "elemental Al", "solid MgO from the Materials Project", "solid Mg₃Al₁₄O₂₄ from the Materials Project"], "adds_to_formation_energy_eV": 4.42}, "unpaired_electrons": {"+2": 0, "+1": 1, "0": 0, "-2": 0}, "capture_of_a_carrier": {"charge_before": -2, "captures": "hole", "zero_phonon_line_eV": 4.06, "relaxation_energy_eV": 2.14, "mean_phonon_energy_meV": 64, "huang_rhys_factor": 33.2, "classical_barrier_to_nonradiative_capture_eV": 0.43, "emission_peak_if_radiative_eV": 1.92, "emission_width_at_300_K_eV": 0.95}}, "ground_state": {"method": "r²SCAN", "program": "our DFT code", "energy_above_hull_meV_per_atom": 90, "magnetic_order": "none"}, "notes_on_the_results": {"notes": ["Aligned by the mean electrostatic potential, HSE06's valence-band top lies 0.88 eV below r²SCAN's, and its conduction-band bottom 0.03 eV above r²SCAN's, whose gap is 6.23 eV with the supercell's settings. Unless it is said below, a deep level stays put while those edges move, so its depth changes by that edge's shift.", "The level (0/−2) takes more than one electron at once, but there the charge −1 lies 0.06 eV higher, so near that a negative U isn't shown.", "At a charge of −2, it has 2 Mg at 1.94 Å, 3 Al at 1.99 to 2.05 Å and 4 O at 2.13 to 2.30 Å, and one O atom has moved 1.0 Å away from it. At a charge of 0, it has 1 O at 1.44 Å. At a charge of +1, with one unpaired electron and 65% of the atoms' spin on two O, it has 1 O at 1.40 Å. At a charge of +2, it has 2 O at 1.40 to 1.43 Å.", "These energies put the crystal 49 meV per atom above its competing phases of other formulas, so it is taken as level with them, which narrows the chemical potentials' range or fixes them. From its element at 0 K, whatever else that would form, it costs 1.10 eV less.", "At a charge of −2 the defect can capture a hole from the valence-band top, which frees 4.06 eV. The atoms then move, by 2.4 amu^½ Å in mass-weighted distance, and give 2.14 eV to phonons, so the emission peaks at 1.92 eV. Of that relaxation, 0.48 eV is the correction for the cell's size, mostly for the ions' polarisation beyond it. The motion and its forces are only those within the cell. By the forces that set off that motion, the phonons' mean energy is 64 meV, and so the Huang–Rhys factor is 33. That makes the band 0.88 eV wide at half its height in the cold, and 0.95 eV at 300 K. The two states' parabolas cross 0.43 eV up, which is the classical barrier to capture without light. Any error in HSE06's gap passes into these energies. This capture is at the level (−1/−2), 4.06 eV above the valence-band top and 3.07 eV below the conduction-band bottom. That isn't among the levels above, since the state at a charge of −1 misses being stable by 0.06 eV where it comes nearest. In that state, with one unpaired electron and 88% of the atoms' spin on two O, it has 2 O at 1.87 to 2.28 Å, 2 Mg at 1.92 Å and 2 Al at 2.10 Å, and one O atom has moved 0.9 Å away from it. Stiff modes rule the phonons' mean energy, so the Huang–Rhys factor is a lower bound. The hole is taken from its band's edge, though by this method it first traps itself in this crystal, by 1.00 eV, which would lower the zero-phonon line by as much. In our tests in GaN, this method's emission peaks were 0.15 to 0.9 eV too low.", "That near the valence-band top, and at so high a charge, (+2/+1) may not lie in the gap at all, given the error of the correction for the cell's size.", "O₂ is taken as no richer than at 1000 K and 1 bar, and all else is at 0 K. With the Fermi level less than 1.25 eV below the conduction-band bottom its energy is below zero, so it would form until it had pushed the Fermi level back.", "The level (+2/+1) lies inside r²SCAN's own valence band, and would leave the gap if it moved with that edge to HSE06's. The level (+1/0) lies inside r²SCAN's own valence band, and would leave the gap if it moved with that edge to HSE06's. By this method, the last hole at a charge of +2 and +1 is bound hardly more deeply, if at all, than one that traps itself in the perfect crystal, which gains 1.00 eV with its self-interaction avoided. So it may belong or pass to the host, and those charges may not be stable. The charge +1 is stable by only 0.10 eV, which is within this method's error, so it may not be stable at all. Each charge's spin was chosen at a k-point that splits degenerate levels, and in PBEsol unless another came close there, so a higher one may be the true one. Only its likeliest places were calculated, so a lower one may have been missed. Only the nearest neighbours are listed, so longer bonds may be left out. HSE06 often makes so wide a gap too narrow, by a few tenths of an eV or, in the widest, by over 2 eV, so levels may lie further from one edge or both than is given, and one just inside the true gap may be missed. The edges' error also passes into the formation energies of charged states, and of those with a shallow or localised carrier.", "The remaining notes are on the crystal's structure and ground state.", "The crystal lies 90 meV per atom above another structure of this formula, a measured one (COD 9005807) in space group Fd-3m."]}, "run_times": {"this_property": ["Our DFT code, r²SCAN single point (28 atoms, 40 k-points): 9 s on 4 vCPUs (AMD EPYC).", "Our DFT code, HSE06 single point (28 atoms, 24 k-points): 32 s on 16 vCPUs (AMD EPYC).", "Our DFT code, r²SCAN single point with band energies (28 atoms, 108 k-points, bands at 4 k-points): 39 s on 4 vCPUs (Intel Xeon).", "Our DFT code, r²SCAN DFPT Γ-point phonons, permittivity and Born charges with their ground state (28 atoms, 40 k-points, further k-points of its own for the field's response): 45 s on 16 vCPUs (AMD EPYC).", "pydefect, finite-size charge corrections, 18 runs: 2 to 3 s each on 4 vCPUs (Intel Xeon), summing to 37 s.", "Its runs, timed or not, include those on the perfect crystal, and any on an element, but not those behind its hull of competing phases."]}}